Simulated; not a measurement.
{"formula": "Na2TlSbF6", "space_group": "R3", "property": "Bader charges", "method": {"name": "r²SCAN, with Bader's analysis of the density", "program": "our DFT code", "known_error": "In our tests on over 100 crystals, our DFT code's and VASP's mean charges of an element differed by 0.01 e in the median, and by about 0.3 e at most, in perchlorates, where our DFT code's match a calculation with all the electrons."}, "notes": ["A Bader charge is not an oxidation state: in a salt it's usually smaller, and in an alloy it also counts how the atoms share the space.", "Our own script averages the atoms' charges, and gives any maximum of the density on a bond between two like atoms of a non-metal or metalloid to those atoms.", "The values leave out spin–orbit coupling.", "The remaining notes are on the crystal's structure and ground state.", "Without spin–orbit coupling, the gap in r²SCAN of a halide of Tl or Pb is typically about 10% too narrow.", "With spin–orbit coupling a gap in r²SCAN is usually too narrow, so it needn't be nearer the real one than the gap without."], "caution": "The crystal's structure or ground state is in some doubt; see the notes after the results.", "values": {"mean_charges_e": {"Na": 0.91, "Tl": 0.86, "Sb": 2.21, "F": -0.81}, "mean_basin_volumes_Å3": {"Na": 8.5, "Tl": 30.3, "Sb": 20.8, "F": 15.9}}, "structure": {"cell": {"a": 6.194, "c": 14.801}, "sites": [["Na", "3a", 0, 0, 0], ["Na", "3a", 0, 0, 0.4799], ["Tl", "3a", 0, 0, 0.2486], ["Sb", "3a", 0, 0, 0.6993], ["F", "9b", -0.0344, 0.3495, 0.7261], ["F", "9b", 0.0564, 0.7925, 0.6039]], "relaxed_in": "r²SCAN", "starting_structure": "a calculated one from the Alexandria database"}, "ground_state": {"method": "r²SCAN", "program": "our DFT code", "energy_above_hull_meV_per_atom": 39, "magnetic_order": "none"}, "notes_on_the_results": {"notes": ["The remaining notes are on the crystal's structure and ground state.", "The crystal's relaxation moved far from the starting structure."]}, "run_times": {"this_property": ["Our DFT code, r²SCAN single point with Bader charges (10 atoms, 6×6×6 k-mesh): 18 s on 4 vCPUs (Intel Xeon)."]}}